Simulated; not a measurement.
{"series": "on amorphous SiO₂ with 4.1 OH per nm²: first a precursor of P binds at O–H and loses Cl as HCl; and in this step the grafted group loses Cl as HCl to another O–H", "what_changes": "the rest of the precursor", "about": "These values are gathered from the members' own records, and the series may have further members that aren't given here. A pair of members is compared in the methods that have both. The methods disagree on it if two put it in opposite orders, each by more than any stated margin, and it's otherwise too close to tell if one is within that margin. Signs are counted likewise. A percentage is null where the mean size is within the margin. Agreement between methods doesn't show that they're right.", "quantities": [{"quantity": "the barrier from the lowest earlier minimum on the surface to the saddle, in eV", "methods_and_checks": ["Plane-wave PAW DFT on slabs in the DFT code, with no zero-point terms. A learned potential proposed the structures, r²SCAN+rVV10 converged them, and any other method is a single point on those. This sort of step missed our check against measurements. Against 4 measured apparent activation energies, of silanes with silica's OH and of water with Al–CH₃, with zero-point terms added, r²SCAN+rVV10 was off by 0.27 eV on average (31% of their mean size), and too low in 2. On the same structures the error was 0.26 eV (30%) in HSE06-D3(BJ), 0.28 eV (33%) in rev-vdW-DF2, 0.48 eV (56%) in RPBE. Of 5 differences over 0.3 eV between those cases, r²SCAN+rVV10 had the right sign in 3, and was off by 0.45 eV (55%) on average. One reference was measured in supercritical CO₂, and one is our slope through two measured rates. No barrier of a metal precursor, or on a nitride, was checked. As a rough test of energies, one molecule's ligand exchanges in r²SCAN+rVV10 released this share of a whole cycle's measured heat, which includes the film's condensation: 72% for Al₂O₃. RPBE has no dispersion term, so can put a state that dispersion binds, as it does a large adsorbed molecule, far too high. The methods' agreement is therefore also counted without it. A value “on a cluster” is a hybrid's on the slab, corrected to the named method on a cluster that is cut from it, and so isn't independent of that hybrid's."], "members": [{"member": "PCl₃", "note": "Its first exchange was kept to paired silanols, and so may be at another site than that exchange's own record has. It lies at whichever site of one amorphous patch its own search chose, so a difference from another member can be that of their sites.", "r²SCAN+rVV10": 1.25, "CCSD(T) on a cluster": 1.48, "HSE06-D3(BJ)": 1.35, "rev-vdW-DF2": 1.03, "RPBE": 0.96, "ωB97M-V": 1.4}, {"member": "POCl₃", "note": "Its first exchange was kept to paired silanols, and so may be at another site than that exchange's own record has. It lies at whichever site of one amorphous patch its own search chose, so a difference from another member can be that of their sites.", "r²SCAN+rVV10": 1.92, "CCSD(T) on a cluster": 2.12, "HSE06-D3(BJ)": 2.0, "rev-vdW-DF2": 1.79, "RPBE": 2.04, "ωB97M-V": 2.07}], "agreement": {"margin": 0.03, "all methods but CCSD(T) on a cluster and RPBE": {"on_each_member's_sign": {"agree": 2, "disagree": 0}, "on_each_pair's_order": {"agree": 1, "disagree": 0}}, "all methods": {"on_each_member's_sign": {"agree": 2, "disagree": 0}, "on_each_pair's_order": {"agree": 1, "disagree": 0}}, "HSE06-D3(BJ) against r²SCAN+rVV10": {"on_each_member's_sign": {"agree": 2, "disagree": 0}, "on_each_pair's_order": {"agree": 1, "disagree": 0}, "mean_difference": 0.09, "mean_absolute_difference_as_percent_of_the_mean_size": 5.7, "mean_absolute_difference_in_changes_between_members_as_percent_of_their_mean_size": 3.0}, "rev-vdW-DF2 against r²SCAN+rVV10": {"on_each_member's_sign": {"agree": 2, "disagree": 0}, "on_each_pair's_order": {"agree": 1, "disagree": 0}, "mean_difference": -0.175, "mean_absolute_difference_as_percent_of_the_mean_size": 11.0, "mean_absolute_difference_in_changes_between_members_as_percent_of_their_mean_size": 13.4}, "ωB97M-V against r²SCAN+rVV10": {"on_each_member's_sign": {"agree": 2, "disagree": 0}, "on_each_pair's_order": {"agree": 1, "disagree": 0}, "mean_difference": 0.15, "mean_absolute_difference_as_percent_of_the_mean_size": 9.5, "mean_absolute_difference_in_changes_between_members_as_percent_of_their_mean_size": 0.0}, "CCSD(T) on a cluster against r²SCAN+rVV10": {"on_each_member's_sign": {"agree": 2, "disagree": 0}, "on_each_pair's_order": {"agree": 1, "disagree": 0}, "mean_difference": 0.215, "mean_absolute_difference_as_percent_of_the_mean_size": 13.6, "mean_absolute_difference_in_changes_between_members_as_percent_of_their_mean_size": 4.5}, "RPBE against r²SCAN+rVV10": {"on_each_member's_sign": {"agree": 2, "disagree": 0}, "on_each_pair's_order": {"agree": 1, "disagree": 0}, "mean_difference": -0.085, "mean_absolute_difference_as_percent_of_the_mean_size": 12.9, "mean_absolute_difference_in_changes_between_members_as_percent_of_their_mean_size": 61.2}}}, {"quantity": "the largest rise on the whole way from the reactants to the products, any desorption included, in eV", "methods_and_checks": ["Plane-wave PAW DFT on slabs in the DFT code, with no zero-point terms. A learned potential proposed the structures, r²SCAN+rVV10 converged them, and any other method is a single point on those. This sort of step missed our check against measurements. Against 4 measured apparent activation energies, of silanes with silica's OH and of water with Al–CH₃, with zero-point terms added, r²SCAN+rVV10 was off by 0.27 eV on average (31% of their mean size), and too low in 2. On the same structures the error was 0.26 eV (30%) in HSE06-D3(BJ), 0.28 eV (33%) in rev-vdW-DF2, 0.48 eV (56%) in RPBE. Of 5 differences over 0.3 eV between those cases, r²SCAN+rVV10 had the right sign in 3, and was off by 0.45 eV (55%) on average. One reference was measured in supercritical CO₂, and one is our slope through two measured rates. No barrier of a metal precursor, or on a nitride, was checked. As a rough test of energies, one molecule's ligand exchanges in r²SCAN+rVV10 released this share of a whole cycle's measured heat, which includes the film's condensation: 72% for Al₂O₃. RPBE has no dispersion term, so can put a state that dispersion binds, as it does a large adsorbed molecule, far too high. The methods' agreement is therefore also counted without it. A value “on a cluster” is a hybrid's on the slab, corrected to the named method on a cluster that is cut from it, and so isn't independent of that hybrid's."], "members": [{"member": "PCl₃", "note": "Its first exchange was kept to paired silanols, and so may be at another site than that exchange's own record has. It lies at whichever site of one amorphous patch its own search chose, so a difference from another member can be that of their sites.", "r²SCAN+rVV10": 1.25, "CCSD(T) on a cluster": 1.48, "HSE06-D3(BJ)": 1.35, "rev-vdW-DF2": 1.03, "RPBE": 0.96, "ωB97M-V": 1.4}, {"member": "POCl₃", "note": "Its first exchange was kept to paired silanols, and so may be at another site than that exchange's own record has. It lies at whichever site of one amorphous patch its own search chose, so a difference from another member can be that of their sites.", "r²SCAN+rVV10": 1.92, "CCSD(T) on a cluster": 2.12, "HSE06-D3(BJ)": 2.0, "rev-vdW-DF2": 1.79, "RPBE": 2.04, "ωB97M-V": 2.07}], "agreement": {"margin": 0.03, "all methods but CCSD(T) on a cluster and RPBE": {"on_each_member's_sign": {"agree": 2, "disagree": 0}, "on_each_pair's_order": {"agree": 1, "disagree": 0}}, "all methods": {"on_each_member's_sign": {"agree": 2, "disagree": 0}, "on_each_pair's_order": {"agree": 1, "disagree": 0}}, "HSE06-D3(BJ) against r²SCAN+rVV10": {"on_each_member's_sign": {"agree": 2, "disagree": 0}, "on_each_pair's_order": {"agree": 1, "disagree": 0}, "mean_difference": 0.09, "mean_absolute_difference_as_percent_of_the_mean_size": 5.7, "mean_absolute_difference_in_changes_between_members_as_percent_of_their_mean_size": 3.0}, "rev-vdW-DF2 against r²SCAN+rVV10": {"on_each_member's_sign": {"agree": 2, "disagree": 0}, "on_each_pair's_order": {"agree": 1, "disagree": 0}, "mean_difference": -0.175, "mean_absolute_difference_as_percent_of_the_mean_size": 11.0, "mean_absolute_difference_in_changes_between_members_as_percent_of_their_mean_size": 13.4}, "ωB97M-V against r²SCAN+rVV10": {"on_each_member's_sign": {"agree": 2, "disagree": 0}, "on_each_pair's_order": {"agree": 1, "disagree": 0}, "mean_difference": 0.15, "mean_absolute_difference_as_percent_of_the_mean_size": 9.5, "mean_absolute_difference_in_changes_between_members_as_percent_of_their_mean_size": 0.0}, "CCSD(T) on a cluster against r²SCAN+rVV10": {"on_each_member's_sign": {"agree": 2, "disagree": 0}, "on_each_pair's_order": {"agree": 1, "disagree": 0}, "mean_difference": 0.215, "mean_absolute_difference_as_percent_of_the_mean_size": 13.6, "mean_absolute_difference_in_changes_between_members_as_percent_of_their_mean_size": 4.5}, "RPBE against r²SCAN+rVV10": {"on_each_member's_sign": {"agree": 2, "disagree": 0}, "on_each_pair's_order": {"agree": 1, "disagree": 0}, "mean_difference": -0.085, "mean_absolute_difference_as_percent_of_the_mean_size": 12.9, "mean_absolute_difference_in_changes_between_members_as_percent_of_their_mean_size": 61.2}}}, {"quantity": "the reaction energy, in eV", "methods_and_checks": ["Plane-wave PAW DFT on slabs in the DFT code, with no zero-point terms. A learned potential proposed the structures, r²SCAN+rVV10 converged them, and any other method is a single point on those. This sort of step missed our check against measurements. Against 4 measured apparent activation energies, of silanes with silica's OH and of water with Al–CH₃, with zero-point terms added, r²SCAN+rVV10 was off by 0.27 eV on average (31% of their mean size), and too low in 2. On the same structures the error was 0.26 eV (30%) in HSE06-D3(BJ), 0.28 eV (33%) in rev-vdW-DF2, 0.48 eV (56%) in RPBE. Of 5 differences over 0.3 eV between those cases, r²SCAN+rVV10 had the right sign in 3, and was off by 0.45 eV (55%) on average. One reference was measured in supercritical CO₂, and one is our slope through two measured rates. No barrier of a metal precursor, or on a nitride, was checked. As a rough test of energies, one molecule's ligand exchanges in r²SCAN+rVV10 released this share of a whole cycle's measured heat, which includes the film's condensation: 72% for Al₂O₃. RPBE has no dispersion term, so can put a state that dispersion binds, as it does a large adsorbed molecule, far too high. The methods' agreement is therefore also counted without it. A value “on a cluster” is a hybrid's on the slab, corrected to the named method on a cluster that is cut from it, and so isn't independent of that hybrid's."], "members": [{"member": "PCl₃", "note": "In RPBE another of its products lies lower. Its first exchange was kept to paired silanols, and so may be at another site than that exchange's own record has. It lies at whichever site of one amorphous patch its own search chose, so a difference from another member can be that of their sites.", "r²SCAN+rVV10": 0.32, "HSE06-D3(BJ)": 0.36, "rev-vdW-DF2": 0.33, "RPBE": 0.09, "ωB97M-V": 0.2}, {"member": "POCl₃", "note": "Its first exchange was kept to paired silanols, and so may be at another site than that exchange's own record has. It lies at whichever site of one amorphous patch its own search chose, so a difference from another member can be that of their sites.", "r²SCAN+rVV10": 0.21, "HSE06-D3(BJ)": 0.2, "rev-vdW-DF2": 0.22, "RPBE": 0.0, "ωB97M-V": 0.13}], "agreement": {"margin": 0.03, "all methods but RPBE": {"on_each_member's_sign": {"agree": 2, "disagree": 0}, "on_each_pair's_order": {"agree": 1, "disagree": 0}}, "all methods": {"on_each_member's_sign": {"agree": 1, "disagree": 0, "too_close_to_tell": 1}, "on_each_pair's_order": {"agree": 1, "disagree": 0}}, "HSE06-D3(BJ) against r²SCAN+rVV10": {"on_each_member's_sign": {"agree": 2, "disagree": 0}, "on_each_pair's_order": {"agree": 1, "disagree": 0}, "mean_difference": 0.015, "mean_absolute_difference_as_percent_of_the_mean_size": 9.4, "mean_absolute_difference_in_changes_between_members_as_percent_of_their_mean_size": 45.5}, "rev-vdW-DF2 against r²SCAN+rVV10": {"on_each_member's_sign": {"agree": 2, "disagree": 0}, "on_each_pair's_order": {"agree": 1, "disagree": 0}, "mean_difference": 0.01, "mean_absolute_difference_as_percent_of_the_mean_size": 3.8, "mean_absolute_difference_in_changes_between_members_as_percent_of_their_mean_size": 0.0}, "ωB97M-V against r²SCAN+rVV10": {"on_each_member's_sign": {"agree": 2, "disagree": 0}, "on_each_pair's_order": {"agree": 1, "disagree": 0}, "mean_difference": -0.1, "mean_absolute_difference_as_percent_of_the_mean_size": 37.7, "mean_absolute_difference_in_changes_between_members_as_percent_of_their_mean_size": 36.4}, "RPBE against r²SCAN+rVV10": {"on_each_member's_sign": {"agree": 1, "disagree": 0, "too_close_to_tell": 1}, "on_each_pair's_order": {"agree": 1, "disagree": 0}, "mean_difference": -0.22, "mean_absolute_difference_as_percent_of_the_mean_size": 83.0, "mean_absolute_difference_in_changes_between_members_as_percent_of_their_mean_size": 18.2}}}]}